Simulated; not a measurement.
{"material": "amorphous SiO₂/largely crystalline HfO₂ with an oxide layer of Cs, at 3.6×10¹⁴ cations/cm²", "family": "thinner and thicker dipole layers between amorphous silica and largely crystalline hafnia", "design": {"dopant": "Cs", "codopant": null, "share": 50, "cations": 4}, "added_cations_1e14_per_cm2": {"Cs": 3.63}, "method": "Learned potentials made this structure. NEP89 quenched the two films, and PET-MAD relaxed them, and then, with every mass set to 25 u, melted the middle of the stack at 5000 K, held it at 3200 K for 4.5 ps, cooled it to 1400 K in 9 ps and then to 100 K, and relaxed it. r²SCAN at 500 eV (PAW, Γ point, dipole correction) then relaxed it for up to 12 steps, towards 0.12 eV/Å. Atoms tagged 0 stayed where the potentials put them, and those tagged 2 moved as one body. The undoped stacks' and crystalline oxides' values were calculated beforehand in the DFT code, with the same PAW files. A threshold shift is the vacuum step of a blank, which is the same stack with a layer of HfO₂, less this stack's. The blank's layer has as many cations as this one. What HSE06 adds to the blank is taken from a blank with eight. No cell was tested for whether bonds still join the silica to the hafnia.", "check_against_measurements": "At this dose the method failed its check. With La, Al and Y, mean shifts from the blank were 0.165 V off, where predicting no shift gives 0.166, though the three came out in the measured order. From the stack with no layer, which wasn't the check's zero, they were 0.05 V off. The measured values were interpolated or scaled from other doses, and the other elements and quantities are unchecked at this one. No measured shift was compared for Cs.", "limits": "There is no silicon channel, gate metal or fixed charge, and the layer was put at the interface by hand. The potentials have no explicit long-range electrostatics. PET-MAD's energies favour large dipoles more than r²SCAN's do, so it probably exaggerates differences between layers. The slab's free faces can set its gap. The melt's height is fixed by an assumed volume for each oxide, which the added thickness mostly repeats.", "note": "This is one small glass. Its step scatters from glass to glass by 0.6 to 1.2 V, depending on the layer, so only the mean of many is a prediction. A state's shares are as the DFT code divides it among the atoms, and another division would give other shares.", "zero_of_the_shifts": "The blank only adds HfO₂ to HfO₂, which should shift nothing, yet its vacuum step lies 0.21 ± 0.05 V from that of the stack with no layer, for an unknown cause. So the zero of these shifts is unsure by about that much, and those from the blank were mostly more negative than the measured ones.", "threshold_shift_of_all_cells_V": {"mean": -1.535, "standard_error": 0.116, "cells": 126, "mean_from_the_stack_with_no_layer": -1.317}, "r2SCAN": {"vacuum_step_hafnia_less_silica_eV": 0.074, "slab_gap_eV": 3.544, "highest_filled_state_shares": {"O": 0.95, "Si": 0.0, "Hf": 0.05, "Cs": 0.0}, "lowest_empty_state_shares": {"O": 0.6, "Si": 0.24, "Hf": 0.03, "Cs": 0.13}, "threshold_shift_V": -1.712, "largest_force_left_eV_per_angstrom": 0.06, "dopants": {"Cs": {"effective_coordination_number": 4.84, "oxygen_bond_angstrom": 3.018, "share_of_its_oxygens_on_Si": 0.28, "share_of_its_oxygens_on_Hf": 0.78}}, "Si_O_Si_bridges": 47, "oxygens_on_one_Si": 2, "O_O_bonds": 0}, "HSE06_on_that_structure": {"vacuum_step_hafnia_less_silica_eV": 0.023, "slab_gap_eV": 4.456}, "structure_from_the_learned_potentials": {"cell_angstrom": [10.5, 10.5, 29.0], "elements": "O O Si O Si O Si O O O O Si O Si O O Si O O O O O O Si O O O O Si O O O Si Si Si O O Si O O Si O Si O O Si Si O O Si O Si Si O Si Si O O O O O O O O O O O Si O O Si Si O O Hf Hf O O O Hf Hf O O O O Hf Hf O Hf O Hf Hf O O O O O O O Hf Hf O O O O O O O O O Hf Hf O O O Hf Hf O O Hf O Hf O O O O Hf O Hf Hf O Hf Hf O O O O O Hf O Hf O O O O Cs Cs Cs Cs O", "tags": "000011001110110101010000001100001000010110110011101011110100011001001010111221221112122122212111212211112111122112121222212221112221122212121221111111", "positions_angstrom": [[2.664, 7.051, 7.7], [5.564, 3.476, 8.171], [6.219, 0.589, 7.201], [2.446, 10.055, 9.111], [4.183, 4.104, 12.023], [6.933, 10.044, 10.422], [6.163, 3.412, 6.67], [1.375, 8.033, 5.667], [7.739, 8.972, 12.669], [6.615, 6.573, 10.287], [10.11, 7.774, 12.435], [8.824, 4.387, 7.489], [4.773, 5.661, 12.14], [6.278, 1.985, 12.519], [7.292, 1.156, 8.313], [0.457, 5.352, 11.523], [5.41, 6.345, 6.177], [4.026, 7.086, 10.065], [6.736, 7.254, 5.868], [0.429, 10.446, 10.439], [0.376, 8.959, 7.918], [8.032, 5.595, 8.168], [9.531, 3.603, 8.729], [0.558, 3.048, 8.751], [3.46, 4.846, 8.749], [6.916, 9.828, 6.466], [4.976, 3.017, 12.935], [6.488, 2.059, 10.859], [0.179, 8.973, 6.32], [4.008, 6.889, 5.483], [3.392, 2.081, 8.771], [5.607, 4.732, 5.853], [1.107, 3.808, 11.586], [7.649, 8.38, 6.659], [3.836, 6.4, 8.627], [9.908, 4.815, 6.348], [5.872, 1.86, 6.204], [9.295, 9.032, 13.122], [5.21, 6.528, 7.776], [1.037, 7.878, 10.241], [10.154, 0.98, 11.456], [7.77, 8.082, 8.269], [5.25, 6.885, 11.11], [9.174, 6.794, 10.175], [9.162, 8.438, 6.021], [3.307, 0.58, 8.149], [7.861, 6.784, 9.239], [9.886, 0.018, 12.744], [0.287, 2.432, 12.12], [0.934, 4.253, 6.242], [2.556, 4.028, 12.363], [4.21, 3.451, 9.035], [7.399, 1.063, 9.962], [5.772, 0.36, 12.665], [1.029, 9.318, 9.4], [6.45, 9.588, 11.911], [0.987, 2.714, 5.621], [4.484, 3.568, 10.58], [1.383, 4.032, 7.772], [1.86, 5.415, 5.609], [4.829, 0.07, 7.897], [1.358, 3.238, 10.109], [8.903, 1.367, 10.51], [2.594, 0.757, 6.694], [7.766, 3.491, 6.689], [7.49, 2.359, 13.412], [0.278, 0.039, 5.814], [2.464, 6.873, 6.08], [5.406, 8.303, 11.905], [0.528, 1.597, 8.002], [10.49, 6.927, 11.092], [1.073, 1.298, 6.473], [7.705, 3.411, 19.794], [9.836, 8.162, 17.555], [8.784, 5.134, 19.333], [2.497, 8.651, 23.096], [1.026, 8.654, 21.703], [7.325, 1.509, 18.217], [8.997, 8.662, 21.496], [2.499, 1.649, 23.096], [9.033, 8.562, 19.406], [9.834, 10.414, 19.779], [2.282, 8.212, 17.549], [1.351, 10.402, 23.517], [9.998, 2.194, 17.682], [2.498, 5.147, 23.094], [10.414, 3.4, 21.981], [2.357, 6.882, 19.699], [7.751, 5.152, 23.08], [3.796, 6.9, 23.466], [5.161, 6.901, 21.99], [3.401, 1.629, 19.274], [3.795, 10.4, 23.471], [7.68, 6.9, 19.398], [10.156, 5.16, 17.836], [4.997, 8.556, 17.847], [8.998, 1.651, 21.498], [6.961, 7.196, 16.297], [1.03, 5.15, 21.697], [5.159, 10.401, 21.993], [3.509, 5.162, 19.414], [7.618, 9.342, 18.277], [5.001, 10.435, 19.764], [2.376, 3.442, 19.764], [3.743, 8.655, 21.51], [2.472, 10.381, 19.292], [10.223, 6.889, 19.845], [4.907, 6.82, 19.818], [4.905, 3.401, 19.882], [6.273, 8.652, 21.697], [5.162, 3.4, 21.99], [0.973, 3.498, 18.262], [10.203, 3.445, 19.891], [6.275, 1.649, 21.704], [9.34, 8.855, 14.711], [10.416, 6.902, 21.979], [6.13, 6.683, 18.11], [9.048, 6.904, 23.448], [6.605, 10.399, 23.515], [7.75, 8.653, 23.082], [9.001, 5.153, 21.495], [8.1, 8.739, 16.3], [1.351, 3.401, 23.517], [9.046, 10.404, 23.459], [3.747, 1.648, 21.51], [4.871, 1.759, 17.737], [3.463, 8.649, 19.249], [4.894, 5.04, 17.863], [7.753, 1.65, 23.086], [10.413, 10.404, 21.983], [3.795, 3.397, 23.466], [5.961, 10.48, 17.89], [8.997, 1.758, 19.322], [6.275, 5.152, 21.696], [6.606, 3.405, 23.511], [1.353, 6.899, 23.512], [6.643, 10.045, 16.016], [9.046, 3.403, 23.451], [1.006, 6.837, 18.162], [3.747, 5.147, 21.51], [6.234, 3.301, 18.428], [1.029, 1.652, 21.701], [6.607, 6.903, 23.51], [7.364, 4.9, 17.813], [2.167, 5.165, 17.756], [3.646, 3.518, 15.539], [8.754, 4.14, 15.107], [0.97, 10.486, 16.378], [4.414, 8.341, 14.933], [2.265, 2.136, 17.62]]}, "structure_after_r2SCAN": {"cell_angstrom": [10.5, 10.5, 29.0], "elements": "O O Si O Si O Si O O O O Si O Si O O Si O O O O O O Si O O O O Si O O O Si Si Si O O Si O O Si O Si O O Si Si O O Si O Si Si O Si Si O O O O O O O O O O O Si O O Si Si O O Hf Hf O O O Hf Hf O O O O Hf Hf O Hf O Hf Hf O O O O O O O Hf Hf O O O O O O O O O Hf Hf O O O Hf Hf O O Hf O Hf O O O O Hf O Hf Hf O Hf Hf O O O O O Hf O Hf O O O O Cs Cs Cs Cs O", "tags": "000011001110110101010000001100001000010110110011101011110100011001001010111221221112122122212111212211112111122112121222212221112221122212121221111111", "positions_angstrom": [[2.664, 7.051, 7.7], [5.564, 3.476, 8.171], [6.219, 0.589, 7.201], [2.446, 10.055, 9.111], [4.191, 4.065, 12.03], [6.995, 9.988, 10.45], [6.163, 3.412, 6.67], [1.375, 8.033, 5.667], [7.78, 8.93, 12.734], [6.62, 6.544, 10.27], [10.154, 7.774, 12.402], [8.824, 4.387, 7.489], [4.795, 5.618, 12.138], [6.27, 1.919, 12.493], [7.292, 1.156, 8.313], [0.486, 5.346, 11.483], [5.41, 6.345, 6.177], [4.04, 7.068, 10.072], [6.736, 7.254, 5.868], [0.419, 10.428, 10.438], [0.376, 8.959, 7.918], [8.032, 5.595, 8.168], [9.531, 3.603, 8.729], [0.558, 3.048, 8.751], [3.46, 4.846, 8.749], [6.916, 9.828, 6.466], [4.97, 2.944, 12.902], [6.454, 1.992, 10.832], [0.179, 8.973, 6.32], [4.008, 6.889, 5.483], [3.392, 2.081, 8.771], [5.607, 4.732, 5.853], [1.109, 3.792, 11.581], [7.649, 8.38, 6.659], [3.836, 6.4, 8.627], [9.908, 4.815, 6.348], [5.872, 1.86, 6.204], [9.347, 8.993, 13.165], [5.21, 6.528, 7.776], [1.054, 7.863, 10.208], [10.142, 0.955, 11.468], [7.77, 8.082, 8.269], [5.267, 6.847, 11.118], [9.183, 6.796, 10.165], [9.162, 8.438, 6.021], [3.307, 0.58, 8.149], [7.867, 6.781, 9.241], [9.893, -0.007, 12.755], [0.283, 2.416, 12.105], [0.934, 4.253, 6.242], [2.56, 3.994, 12.349], [4.21, 3.451, 9.035], [7.406, 1.014, 9.966], [5.78, 0.302, 12.66], [1.03, 9.314, 9.402], [6.5, 9.53, 11.946], [0.987, 2.714, 5.621], [4.494, 3.568, 10.573], [1.383, 4.032, 7.772], [1.86, 5.415, 5.609], [4.829, 0.07, 7.897], [1.363, 3.222, 10.103], [8.903, 1.359, 10.508], [2.594, 0.757, 6.694], [7.766, 3.491, 6.689], [7.497, 2.281, 13.366], [0.278, 0.039, 5.814], [2.464, 6.873, 6.08], [5.459, 8.247, 11.921], [0.528, 1.597, 8.002], [10.509, 6.918, 11.071], [1.073, 1.298, 6.473], [8.079, 2.937, 19.901], [10.203, 7.683, 17.612], [9.163, 4.659, 19.431], [2.862, 8.166, 23.193], [1.392, 8.169, 21.799], [7.702, 1.023, 18.342], [9.362, 8.178, 21.592], [2.864, 1.165, 23.192], [9.418, 8.086, 19.491], [10.209, 9.934, 19.868], [2.682, 7.702, 17.627], [1.716, 9.918, 23.613], [10.37, 1.709, 17.774], [2.863, 4.663, 23.19], [10.78, 2.916, 22.077], [2.723, 6.392, 19.796], [8.117, 4.668, 23.177], [4.161, 6.415, 23.562], [5.526, 6.417, 22.087], [3.78, 1.144, 19.378], [4.16, 9.916, 23.568], [8.06, 6.434, 19.477], [10.534, 4.677, 17.93], [5.39, 8.066, 17.969], [9.363, 1.167, 21.595], [7.343, 6.733, 16.381], [1.395, 4.665, 21.794], [5.524, 9.917, 22.089], [3.884, 4.675, 19.515], [8.007, 8.894, 18.366], [5.368, 9.952, 19.866], [2.739, 2.956, 19.864], [4.108, 8.171, 21.607], [2.859, 9.89, 19.368], [10.596, 6.412, 19.927], [5.282, 6.328, 19.909], [5.27, 2.918, 19.98], [6.638, 8.168, 21.793], [5.527, 2.916, 22.086], [1.356, 3.01, 18.359], [10.575, 2.961, 19.98], [6.64, 1.165, 21.8], [9.516, 8.737, 14.731], [10.782, 6.417, 22.075], [6.511, 6.201, 18.206], [9.413, 6.42, 23.545], [6.97, 9.915, 23.611], [8.115, 8.168, 23.178], [9.366, 4.669, 21.592], [8.442, 8.301, 16.404], [1.716, 2.917, 23.613], [9.412, 9.92, 23.555], [4.112, 1.164, 21.606], [5.252, 1.282, 17.844], [3.847, 8.154, 19.355], [5.274, 4.56, 17.961], [8.118, 1.166, 23.183], [10.778, 9.92, 22.08], [4.16, 2.912, 23.562], [6.332, 10.009, 18.006], [9.378, 1.278, 19.425], [6.64, 4.668, 21.792], [6.971, 2.92, 23.608], [1.719, 6.414, 23.608], [6.944, 9.568, 16.121], [9.411, 2.918, 23.548], [1.391, 6.346, 18.254], [4.112, 4.663, 21.606], [6.619, 2.819, 18.552], [1.394, 1.168, 21.798], [6.972, 6.419, 23.606], [7.746, 4.416, 17.916], [2.55, 4.675, 17.841], [4.1, 3.026, 15.696], [9.102, 3.428, 15.311], [1.373, 9.994, 16.515], [4.716, 7.832, 15.112], [2.651, 1.656, 17.708]]}, "run_times": ["melt and quench of 2 cells with the learned potential PET-MAD, 64 runs (150 atoms): 2,106 to 4,467 s each on 4 vCPUs (AMD EPYC, Intel Xeon).", "r²SCAN relaxation, 127 runs (150 atoms): 109 to 1,030 s each on 16 vCPUs (AMD EPYC, Intel Xeon).", "HSE06 single point, 4 runs (150 atoms): 405 to 669 s each on 16 vCPUs (AMD EPYC, Intel Xeon)."]}